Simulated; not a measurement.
{"formula": "PaOCl2", "space_group": "Pbam", "property": "a calculation that gave no result", "of": {"calculation": "harmonic phonons", "settings": {"functional": "r2SCAN", "listed": true}}, "method": {"name": "harmonic phonons, for the crystal as relaxed in r²SCAN", "program": "dft"}, "notes": ["The remaining notes are on the crystal's structure and ground state.", "Few compounds of Pa have been made, so a missing competing phase is likelier than usual.", "A partly filled 5f shell has several states in r²SCAN, and a calculation can end in one that is up to 0.1 eV per atom above the lowest, with another gap and another ranking of the magnetic orders.", "r²SCAN puts the filled 5f levels of protactinium too high and the empty ones too low, so the real gap may be much wider than r²SCAN's, as it was by 1.5 to 2 eV in our tests of three dioxides.", "With spin–orbit coupling a gap in r²SCAN is usually too narrow, so it needn't be nearer the real one than the gap without.", "r²SCAN can choose the wrong magnetic order, or give one to a crystal that really has none."], "caution": "The crystal's structure or ground state is in some doubt; see the notes after the results.", "structure": {"cell": {"a": 15.507, "b": 18.087, "c": 4.01}, "sites": [["Pa", "4g", 0.1672, 0.2521, 0], ["Pa", "4g", 0.2166, 0.0285, 0], ["Pa", "4h", 0.1564, 0.6658, 0.5], ["O", "4g", 0.2379, 0.6509, 0], ["O", "4h", 0.2216, 0.2397, 0.5], ["O", "4h", 0.2281, 0.5581, 0.5], ["Cl", "4g", 0.0649, 0.5852, 0], ["Cl", "4g", 0.0737, 0.119, 0], ["Cl", "4g", 0.1355, 0.783, 0], ["Cl", "4g", 0.1754, 0.4054, 0], ["Cl", "4h", 0.0359, 0.2817, 0.5], ["Cl", "4h", 0.1208, 0.9568, 0.5]], "relaxed_in": "r²SCAN", "starting_structure": "a calculated one from the Materials Project"}, "ground_state": {"method": "r²SCAN", "program": "dft", "energy_above_hull_meV_per_atom": 0, "magnetic_order": "antiferromagnetic"}, "notes_on_the_results": {"notes": ["It was stopped before it finished.", "The remaining notes are on the crystal's structure and ground state.", "The ground state's moments on protactinium are the spins alone, without the orbital moments that spin–orbit coupling brings. The real moments on protactinium, and their order, may be quite different, or they may vanish.", "The ground state's band edges weren't searched for again with spin–orbit coupling, so its gap with that may be too wide."]}, "run_times": {"this_calculation": ["r²SCAN single point, with its SCF unconverged, 58 runs (48 atoms, 64 k-points, spin-polarised): 19 min to 3.5 h each on 16 vCPUs, summing to 72 h.", "r²SCAN single point, with its SCF unconverged, 159 runs (96 atoms, 32 k-points, spin-polarised): 55 min to 3.5 h each on 32 vCPUs, summing to 271 h.", "r²SCAN single point (48 atoms, 64 k-points, spin-polarised): 44 min on 16 vCPUs (Intel Xeon).", "r²SCAN single point (48 atoms, 64 k-points, spin-polarised): 2.3 h on 32 vCPUs (Intel Xeon).", "PBEsol+U single point (48 atoms, 8 k-points, spin-polarised): 18 min on 16 vCPUs (Intel Xeon).", "Together these used 9907 vCPU-hours."]}}